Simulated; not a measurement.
{"formula": "Sr2Ca2Ag", "space_group": "I4_1/amd", "property": "Bader charges", "method": {"name": "r²SCAN, with Bader's analysis of the density", "program": "our DFT code", "known_error": "In our tests on over 100 crystals, our DFT code's and VASP's mean charges of an element differed by 0.01 e in the median, and by about 0.3 e at most, in perchlorates, where our DFT code's match a calculation with all the electrons."}, "notes": ["A Bader charge is not an oxidation state: in a salt it's usually smaller, and in an alloy it also counts how the atoms share the space.", "Our own script averages the atoms' charges, and gives any maximum of the density on a bond between two like atoms of a non-metal or metalloid to those atoms.", "Electrons between the atoms, as in an electride, count as an atom's unless the density has a maximum there."], "structure": {"origin_choice": 2, "cell": {"a": 5.449, "c": 27.981}, "sites": [["Sr", "8e", 0, 0.25, 0.1906], ["Ca", "8e", 0, 0.25, 0.0546], ["Ag", "4a", 0, 0.75, 0.125]], "relaxed_in": "r²SCAN", "starting_structure": "a calculated one from the Alexandria database"}, "values": {"mean_charges_e": {"Sr": 0.98, "Ca": 0.19, "Ag": -2.34}, "mean_basin_volumes_Å3": {"Sr": 30.8, "Ca": 42.7, "Ag": 60.7}}, "ground_state": {"method": "r²SCAN", "program": "our DFT code", "energy_above_hull_meV_per_atom": 111, "magnetic_order": "none"}, "run_times": {"this_property": ["Our DFT code, r²SCAN single point with Bader charges (10 atoms, 243 k-points): 28 s on 4 vCPUs (Intel Xeon)."]}}